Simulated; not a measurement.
{"formula": "Ho5NiSb2", "space_group": "Pnma", "property": "orbital make-up of the electronic states", "method": {"name": "r²SCAN+rVV10, with Löwdin's projections of the states", "program": "our DFT code", "known_error": "In our tests on 61 crystals, our DFT code and VASP agreed within 0.05 eV on a centre and 1 point on a share nine times in ten, but another choice of orbitals often changes a share by 10 to 60% of itself, and typically moves a centre by 0.1 eV, or by 0.3 for an early metal's d and 0.7 for a metal's p."}, "notes": ["Our DFT code projects the states on free atoms' orbitals, made orthogonal by Löwdin's method, and our own script averages over energy, so counts and shares are approximate.", "A shell's centre is the mean energy of the middle 80% of its filled states, over all its element's atoms, and its marks are the means around their 10% and 90% points. Its count includes its share of the bonds, so a formally empty shell has one too.", "Energies are from the Fermi level, and states are counted down to −12 eV, or −17 for Ho 5d, Sb 5s and Sb 5p. A shell may have gaps between its marks, so its centre is a mean and needn't be a level. Weight in a distant band can pull a mark far out, and the centre too.", "Densities of states are of both spins, and are converged to about 5%, except beside narrow peaks and in dips. Those at the Fermi level are averaged over about 0.1 eV, so beside a steep edge they take in its tail.", "The rest of the states lies in shells that aren't named, such as most elements' outer s, or in no orbital, as between the atoms. Most metals' empty p shells aren't projected on, so their neighbours' counts and shares take in part of that weight.", "The d shell of Ho is wide enough to take in part of the neighbours' states, so its weight in the filled states and at the Fermi level can be too high.", "These states are calculated without spin–orbit coupling, which would split Sb 5p.", "The remaining notes are on the crystal's structure and ground state.", "Ho is calculated as trivalent, with its 4f electrons held in the core, so their moment and levels are left out. Its PAW file is pslibrary's, regenerated with an added f projector that was set by agreement with VASP.", "The ground state's values with spin–orbit coupling are our DFT code's without it, plus the changes that VASP finds in r²SCAN, since our DFT code can't add it with our PAW files that hold 4f electrons in the core."], "caution": "The crystal's structure or ground state is in some doubt; see the notes after the results.", "structure": {"cell": {"a": 11.991, "b": 8.673, "c": 7.839}, "sites": [["Ho", "4c", 0.0008, 0.25, 0.0454], ["Ho", "4c", 0.1935, 0.25, 0.6278], ["Ho", "4c", 0.2947, 0.25, 0.1592], ["Ho", "8d", 0.0663, 0.5386, 0.3204], ["Ni", "4c", 0.0116, 0.25, 0.4262], ["Sb", "8d", 0.1733, 0.0078, 0.9323]], "relaxed_in": "r²SCAN+rVV10", "starting_structure": "a calculated one from the Materials Project"}, "values": {"filled_shells": {"Ho 5d": {"electrons_per_atom": 2.2, "centre_eV": -2.05, "lower_mark_eV": -5.5, "upper_mark_eV": -0.3}, "Ni 3d": {"electrons_per_atom": 8.8, "centre_eV": -2.3, "lower_mark_eV": -2.6, "upper_mark_eV": -1.9}, "Sb 5s": {"electrons_per_atom": 1.5, "centre_eV": -10.02, "lower_mark_eV": -10.5, "upper_mark_eV": -8.8}, "Sb 5p": {"electrons_per_atom": 3.8, "centre_eV": -3.25, "lower_mark_eV": -4.7, "upper_mark_eV": -1.9}}, "states_at_the_fermi_level_per_eV_per_atom": 0.49, "mean_states_per_eV_per_atom_in_ranges_from_the_fermi_level": {"−1.5 to 0 eV": 0.56, "−0.3 to 0 eV": 0.55, "0 to 0.3 eV": 0.75, "0 to 1.5 eV": 0.8}, "shares_at_the_fermi_level_percent": {"Ho 5d": 75, "Ni 3d": 6, "Sb 5p": 4, "the rest": 14}, "states_at_the_fermi_level_per_eV_per_atom_of_its_element": {"Ho 5d": 0.59, "Ni 3d": 0.24, "Sb 5s": 0.008, "Sb 5p": 0.078}}, "ground_state": {"method": "r²SCAN+rVV10", "program": "our DFT code", "energy_above_hull_meV_per_atom": 0, "magnetic_order_without_4f_moments": "ferromagnetic", "kind_of_order_is_decided_in_this_method": false}, "notes_on_the_results": {"notes": ["Within 1.5 eV of the Fermi level the density of states, per eV and atom and averaged over about 0.1 eV, is highest (1.06) at +0.45 eV. Within 1.5 eV of the Fermi level it is lowest (0.32) at −1.15 eV.", "The remaining notes are on the crystal's structure and ground state.", "DFT often gives a metal weak moments, outside its 4f shells, that the real one lacks, so this one's may not be real. In the real crystal, ordered 4f spins can induce such weak moments, and set their order."]}, "run_times": {"this_property": ["Our DFT code, r²SCAN+rVV10 single point with density of states (32 atoms, 60 k-points, 432-point k-mesh for the density of states, spin-polarised): 11 min on 16 vCPUs (AMD EPYC)."]}}